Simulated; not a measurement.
{"formula": "YbIrSi", "space_group": "Pnma", "property": "magnetic ground state among collinear orders", "method": {"name": "r²SCAN", "program": "dft", "known_error": "On compounds of Ce, Yb and the actinides in our tests, it told rightly whether a magnet has a net moment or is an antiferromagnet in 29 of 41, and gave moments to 30 of 43 that have no magnetic order."}, "notes": ["The moments are spins alone, and a site's is that within a sphere whose radius is about 0.4 of its atom's shortest bond.", "The values with spin–orbit coupling rest on a further run, with no atom moved and the spins started along c. All the others leave it out.", "r²SCAN binds trivalent Yb too weakly, by about 0.6 eV for each Yb atom beyond its usual error, and divalent YbCl₂ by 0.4, in our tests against measurement. It also puts Yb's filled 4f levels too high, which narrows the gap of a compound of divalent Yb or closes it."], "caution": "Some of these results are doubtful; see the notes after them.", "structure": {"cell": {"a": 6.93, "b": 4.216, "c": 7.165}, "sites": [["Yb", "4c", 0.0009, 0.25, 0.1798], ["Ir", "4c", 0.1539, 0.25, 0.5674], ["Si", "4c", 0.3036, 0.25, 0.888]], "relaxed_in": "r²SCAN", "starting_structure": "a measured one from the Crystallography Open Database"}, "values": {"magnetic_order": "antiferromagnetic", "kind_of_order_is_decided_in_this_method": false, "net_moment_μB_per_formula_unit": 0.0, "site_moments_μB": {"Yb": [0.37, -0.37]}, "with_spin_orbit": {"sizes_of_spin_moments_μB": {"Yb": 0.26}}, "without_it_on_the_same_k_points": {"sizes_of_spin_moments_μB": {"Yb": 0.38}}, "list_of_orders": [{"order": "spins opposed in half of the Yb–Yb pairs at 3.33 Å, half at 3.61 Å, half at 7.07 Å and none at 7.16 Å", "energy_meV_per_magnetic_atom": -8.7}, {"order": "the ground state's order (spins opposed in half of the Yb–Yb pairs at 3.33 Å, all at 3.61 Å, all at 7.07 Å and none at 7.16 Å)", "energy_meV_per_magnetic_atom": -8.6}, {"order": "spins opposed in half of the Yb–Yb pairs at 3.33 Å, none at 3.61 Å, none at 7.07 Å and none at 7.16 Å", "energy_meV_per_magnetic_atom": -8.2}, {"order": "spins opposed in half of the Yb–Yb pairs at 3.33 Å, all at 3.61 Å, none at 7.07 Å and all at 7.16 Å", "energy_meV_per_magnetic_atom": -0.7}, {"order": "spins opposed in all of the Yb–Yb pairs at 3.33 Å, half at 3.61 Å, half at 7.07 Å and all at 7.16 Å", "energy_meV_per_magnetic_atom": -0.5}, {"order": "parallel spins", "energy_meV_per_magnetic_atom": 0}]}, "ground_state": {"method": "r²SCAN", "program": "dft", "energy_above_hull_meV_per_atom": 0}, "notes_on_the_results": {"notes": ["By their coarse meshes of k-points, the list's energies can be several meV off.", "The magnetic order is undecided, since the lowest states are too close to rank with confidence. One of them has a net moment of 0.3 μB per formula unit, and the values are for another. Spins are opposed in half of the Yb–Yb pairs at 3.33 Å and in all at 3.61 Å. The spins form (210) layers 1.3 Å apart, two up and two down. DFT often gives a metal weak moments that the real one lacks, so this one's may not be real.", "This is the lowest state found from 14 collinear starts. The list's distances and energies, per Yb, are from rougher runs with fewer k-points, on the structure relaxed from parallel spins. With the full k-points, and relaxed only where that promised a gain, this state lies 0.4 meV per Yb below parallel spins. Relaxing this order promised next to no gain, so its structure is the one to which the parallel start relaxed. The order that is lowest in the list ends 0.1 meV per Yb above this one. The list leaves out further states, from −0.6 up.", "Spin–orbit coupling takes the ground state's density of states at the Fermi level from 1.54 to 2.13 per eV per atom. So large a change may come from a sharp peak, and is then unreliable."]}}